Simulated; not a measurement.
{"formula": "Cd4Te3S", "space_group": "Pmn2_1", "property": "electronic permittivity and Born charges", "method": {"name": "HSE06 perturbation theory, with the ions held, on the structure from r²SCAN+rVV10", "program": "dft", "known_error": "In our tests of HSE06 on 19 crystals without moments, the electronic permittivity was typically 2% from the measured one, and at worst 35% too low."}, "notes": ["The indices and the reflectance, at normal incidence, hold well below the gap and above the vibrations, and the polarisability is by Clausius and Mossotti's relation. A single permittivity is a mean over directions, and the single index and the reflectance follow from the mean electronic permittivity. The principal indices are listed lowest first, and the birefringence is their spread.", "Tensors have x along a and y in the plane of a and b, and a Born tensor is that of the atom at its site's listed position, with a row for each direction of the field. An element's sites are numbered in the structure's order.", "The structure's stability wasn't tested in HSE06.", "The values leave out spin–orbit coupling.", "The remaining notes are on the crystal's structure and ground state.", "The gap in r²SCAN+rVV10 is typically 20 to 30% too narrow, by our tests.", "With spin–orbit coupling a gap in r²SCAN+rVV10 is usually too narrow, so it needn't be nearer the real one than the gap without."], "caution": "Some of these results are doubtful; see the notes after them.", "values": {"electronic_permittivity": 6.52, "refractive_index": 2.55, "principal_refractive_indices": [2.543, 2.547, 2.57], "birefringence": 0.027, "reflectance_below_the_gap": 0.191, "electronic_polarisability_Å3_per_formula_unit": 39.5, "electronic_permittivity_tensor": [[6.46, 0, 0], [0, 6.49, 0], [0, 0, 6.6]], "born_charges_e": [{"site": "Cd1", "mean": 2.21, "tensor": [[2.13, 0, 0], [0, 2.2, -0.01], [0, 0.04, 2.29]]}, {"site": "Cd2", "mean": 2.18, "tensor": [[2.14, 0, 0], [0, 2.17, 0.01], [0, 0, 2.22]]}, {"site": "Cd3", "mean": 2.2, "tensor": [[2.17, 0.01, 0.02], [0, 2.13, 0.01], [0.02, -0.03, 2.28]]}, {"site": "Te1", "mean": -2.03, "tensor": [[-2.06, 0, 0], [0, -1.95, -0.15], [0, 0.02, -2.09]]}, {"site": "Te2", "mean": -2.04, "tensor": [[-1.97, -0.14, 0.11], [-0.01, -2.03, -0.07], [-0.05, -0.02, -2.13]]}, {"site": "S", "mean": -2.66, "tensor": [[-2.62, 0, 0], [0, -2.63, 0.01], [0, 0.04, -2.73]]}]}, "structure": {"cell": {"a": 8.967, "b": 7.758, "c": 7.35}, "sites": [["Cd", "2a", 0, 0.1373, 0], ["Cd", "2a", 0, 0.8262, 0.4629], ["Cd", "4b", 0.2339, 0.6756, 0.0019], ["Te", "2a", 0, 0.1593, 0.6167], ["Te", "4b", 0.248, 0.3298, 0.1184], ["S", "2a", 0, 0.8284, 0.1166]], "relaxed_in": "r²SCAN+rVV10", "starting_structure": "a calculated one from the Alexandria database"}, "ground_state": {"method": "r²SCAN+rVV10", "program": "dft", "energy_above_hull_meV_per_atom": 14, "magnetic_order": "none"}, "notes_on_the_results": {"notes": ["Those differ slightly, which adds to the error of any difference between the runs, and can by itself fail a check.", "The field's k-mesh was a little too coarse. So HSE06's response is corrected by two thirds of the change that r²SCAN shows from that mesh to a converged one, since HSE06's electronic permittivity changed by about that share in our tests. Uncorrected, the mean electronic permittivity is 6.42.", "Where the gap without exact exchange is narrow or closed, as it is here, HSE06's electronic permittivity can be far off.", "The remaining notes are on the crystal's structure and ground state.", "The ground state's band edges weren't searched for again with spin–orbit coupling, so its gap with that may be too wide."]}, "run_times": {"this_property": ["HSE06 single point (16 atoms, 3×3×3 k-mesh): 43 s on 16 vCPUs (AMD EPYC).", "HSE06 DFPT permittivity and Born charges with their ground state (16 atoms, 3×3×3 k-mesh): 29 min on 32 vCPUs (AMD EPYC).", "r²SCAN DFPT permittivity and Born charges with their ground state (16 atoms, 3×3×3 k-mesh): 5.7 min on 16 vCPUs (AMD EPYC).", "r²SCAN DFPT permittivity and Born charges with their ground state (16 atoms, 54 k-points, 250-point k-mesh for the density and further k-points of its own for the field's response): 5.6 min on 16 vCPUs (AMD EPYC).", "Together these used 19 vCPU-hours."]}}